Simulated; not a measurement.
{"formula": "InGaZrBr6", "space_group": "P-31c", "property": "relaxed structure and formation energy", "method": {"name": "r²SCAN+rVV10", "program": "dft"}, "notes": ["A learned potential took the relaxation's first steps, and DFT finished it. No distortion of lower symmetry was looked for, except any that an order of spins or orbitals brings, so the crystal may be unstable against one.", "The hull is built from a list of measured and predicted phases of these elements, in the same method. Most of those were relaxed by a learned potential and then loosely by DFT, which in a few left the potential's cell as it was.", "In our tests the cohesive energies of 22 transition metals missed by 0.4 eV per atom on average, and a compound carries its elements' errors in proportion.", "Our list of phases has no other structure of this formula, so none was compared.", "The gap of a halide in r²SCAN+rVV10 is typically 25 to 35% too narrow, by our tests."], "structure": {"cell": {"a": 7.459, "c": 12.742}, "sites": [["In", "2b", 0, 0, 0], ["Ga", "2c", "1/3", "2/3", 0.25], ["Zr", "2d", "2/3", "1/3", 0.25], ["Br", "12i", 0.0379, 0.385, 0.6305]], "relaxed_in": "r²SCAN+rVV10", "before_relaxation": {"source": "a calculated one from the Alexandria database", "space_group": "P-31c", "cell": {"a": 7.569, "c": 13.48}, "sites": [["In", "2b", 0, 0, 0], ["Ga", "2c", "1/3", "2/3", 0.25], ["Zr", "2d", "2/3", "1/3", 0.25], ["Br", "12i", 0.0416, 0.384, 0.6362]]}}, "values": {"formation_energy_eV_per_atom": -1.142, "energy_above_hull_meV_per_atom": 59, "cohesive_energy_eV_per_atom": 3.43, "band_gap_eV": 1.75, "gap_is_direct": false, "least_direct_gap_eV": 1.85, "density_g_per_cm3": 4.08, "volume_Å3_per_atom": 34.11, "magnetic_order": "none", "dimensions_of_bonding": 3, "is_polar": false, "nearest_neighbours_Å": {"Zr–Br": 2.64, "Ga–Br": 3.01, "In–Br": 3.21}, "neighbours": {"In": "6 Br at 3.21 Å [InBr₆ octahedron, angles 84 to 96°]", "Ga": "6 Br at 3.01 Å [GaBr₆ octahedron, angles 74 to 97°]", "Zr": "6 Br at 2.64 Å [ZrBr₆ octahedron]", "Br": "1 Zr at 2.64 Å, 1 Ga at 3.01 Å and 1 In at 3.21 Å"}, "lowest_mixture_of_other_formulas": [{"formula": "In2ZrBr6", "space_group": "P2_1/c", "share_of_atoms": 0.5, "formation_energy_eV_per_atom": -1.244, "structure_is_from": "OQMD"}, {"formula": "ZrBr4", "space_group": "P2/c", "share_of_atoms": 0.278, "formation_energy_eV_per_atom": -1.583, "structure_is_by_analogy": true}, {"formula": "GaBr2", "space_group": "C2/m", "share_of_atoms": 0.167, "formation_energy_eV_per_atom": -0.838, "structure_is_from": "Alexandria"}, {"formula": "Ga", "share_of_atoms": 0.056}], "energy_above_that_mixture_meV_per_atom": 59}, "notes_on_the_results": {"notes": ["Through its 6 Br, In shares corners with 6 Ga and 6 Zr. Through its 6 Br, Ga shares edges with 3 Zr, and corners with 6 In. Through its 6 Br, Zr shares edges with 3 Ga, and corners with 6 In.", "The formation energy is relative to fcc In, α-Ga, ω-Zr (lower in r²SCAN+rVV10 than its usual form) and solid Br₂.", "No moments survive from a start with parallel spins.", "The band gap is indirect, from Γ to a point near k = (0.67, −0.33, 0.25). The least direct gap lies at Γ. Here k is in the reciprocal axes of the conventional cell."], "on_the_method": {"known_error": "On compounds with a large volume per atom in our tests, it missed measured formation enthalpies by 0.06 eV per atom and volumes by 1.7% on average. Its competing phases and elements may have used any of our builds. Put on one zero, their energies agreed within 0.13 meV per atom in nine of ten, but about one magnetic run in fifty ended in another state."}}, "run_times": {"relaxation_and_ground_state": ["The learned potential PET-MAD, first guess at the structure, which DFT may not use (18 atoms): 13 s on 4 vCPUs (AMD EPYC).", "r²SCAN+rVV10 single point (18 atoms, 18 k-points, spin-polarised): 48 s on 4 vCPUs (Intel Xeon).", "r²SCAN+rVV10 relaxation, 2 runs (18 atoms): 10 s (75 k-points, 2 steps) and 12 s (18 k-points, 6 steps) on 16 vCPUs (Intel Xeon).", "r²SCAN+rVV10 single point with band energies, 2 runs (18 atoms, 18 k-points): 14 s (bands at 25 k-points) and 19 s (bands at 21 k-points) on 16 vCPUs (Intel Xeon).", "Together these used 19 vCPU-minutes."]}}